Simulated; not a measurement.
{"material": "amorphous Sc₁O₁.₀₉N₀.₂₇ on SiGe", "family": "amorphous insulators on silicon, germanium and other cubic channels", "design": {"channel": "SiGe", "host": "Sc", "guest": null, "share": 0.3, "nitrogen": 0.2}, "what": "one periodic stack of amorphous Sc₁O₁.₀₉N₀.₂₇ and SiGe(001), with two interfaces", "formula": "Sc54Ge44N18O70Si44", "method": "A stack is periodic, with two abrupt interfaces on SiGe(001), and has no native oxide, interlayer, hydrogen or fixed charge. The insulator has just enough extra anions to take the electrons of the faces' cut bonds. The channel is an unstrained, ordered cell of eight atoms, and not a random alloy. The insulator was melted and quenched between the faces by the learned potential PET-MAD, with every mass set to 25 u, under restraints that keep the channel whole, its back bonds free of anions, the anions apart and the film unpolarised. Then r²SCAN relaxed it for up to about eight steps at one k-point, with the channel's inner planes held, and lined up the two sides by the potentials at their atoms. The insulator's edges are medians over 6 cells of the glass alone, which PET-MAD quenched and r²SCAN relaxed. They are from PBE0 with 1/ε∞ of exact exchange, in one snapshot of PET-MAD's zero-point and 300 K vibrations. The channel's edges are HSE06's at r²SCAN's lattice, with the valence edge raised as spin–orbit coupling raises r²SCAN's. The code is our DFT code, but for the channel's lattice and spin–orbit shift and the glass's ε∞, which are VASP's.", "check_against_measurements": {"summary": "This method failed its check, against internal photoemission from one group on 12 channels and photoemission from seven groups on silicon. Between channels, a change in the insulator's conduction edge over the channel's valence edge was 0.68 eV off (root mean square), where 0.5 was allowed and predicting no change gives 0.70. A change of insulator was 0.69 eV off for electrons, against 0.64, and 0.87 for holes, against 0.92. Without silica, both were about twice as far off as predicting no change. Against internal photoemission, the conduction edges of insulators other than silica lay 0.5 eV too low on silicon, on average, and 0.5 eV too high on germanium. Barriers for holes were 0.7 eV too high on average, and Al₂O₃'s and HfO₂'s on silicon 0.9 to 2.3 eV too high. Nine of the alloy channels weren't compared, SiGe among them. The channel's gap, which the barrier for electrons subtracts, is unchecked, as are the density, the permittivity and the bonds.", "properties": {}}, "caveats": ["The potential feels no long-range field, and it sets where the ions near the interface end up, and so the interface's dipole. Melting eight pairs again in r²SCAN moved their mean barriers by up to 0.7 eV, and the standard errors leave that out.", "A stack has a gap if r²SCAN gives it over 0.3 eV at its one k-point. The others are averaged in, and the mean is unsound if they are the majority.", "By our own rule, a cell is partly crystallised if its cations' strongest Bragg peak is over half a perfect crystal's. Glassy ones have 0.15 to 0.4 of it, and some lie between.", "The hybrid's gaps of these glasses can miss those of real films by about 2 eV either way. Silica's is 9.9 eV against a measured 8.9 (Afanas'ev and Stesmans, 2000)."], "this_stack": {"electron_barrier_ev": 1.2, "hole_barrier_ev": 2.175, "r2scan_gap_at_one_k_point_ev": 1.028}, "mean_of_all_stacks": {"electron_barrier_ev": 1.619, "hole_barrier_ev": 1.759, "percent_with_a_gap": 70.0}, "partly_crystallised": false, "strongest_bragg_peak_of_the_cations": 0.311, "mean_atom_of_the_channel_faces": {"bonds_to_insulator_anions": 2.0, "bonds_to_insulator_cations": 0.062, "bonds_along_the_face": 0.0, "share_with_under_four_bonds": 0.0}, "largest_force_left_ev_angstrom": 0.127, "quench_ps": 13.8, "structure_from_learned_potential": {"lattice_angstrom": [[11.106, 0.0, 0.0], [0.0, 11.106, 0.0], [0.0, 0.0, 30.87]], "sites_fractional": [["Si", 0.017, 0.0296, 0.4469], ["Ge", 0.2264, 0.2404, 0.4551], ["Si", 0.0308, 0.5373, 0.4562], ["Ge", 0.2193, 0.7559, 0.4531], ["Si", 0.5224, 0.0149, 0.4443], ["Ge", 0.7317, 0.2226, 0.4516], ["Si", 0.5438, 0.5126, 0.4486], ["Ge", 0.746, 0.7195, 0.4497], ["Si", 0.1279, 0.3916, 0.41], ["Ge", 0.3769, 0.1324, 0.4052], ["Si", 0.1187, 0.8857, 0.4023], ["Ge", 0.386, 0.634, 0.4123], ["Si", 0.6293, 0.3696, 0.4029], ["Ge", 0.8769, 0.1282, 0.4026], ["Si", 0.6342, 0.8729, 0.405], ["Ge", 0.8889, 0.6177, 0.4036], ["Si", 0.007, 0.2599, 0.3621], ["Ge", 0.2509, 0.0052, 0.3594], ["Si", 0.0036, 0.752, 0.3594], ["Ge", 0.2562, 0.508, 0.3632], ["Si", 0.502, 0.2507, 0.3594], ["Ge", 0.7513, 0.9997, 0.3589], ["Si", 0.5045, 0.7522, 0.3617], ["Ge", 0.7515, 0.4999, 0.3595], ["Si", 0.1223, 0.125, 0.3148], ["Ge", 0.3778, 0.375, 0.3148], ["Si", 0.1223, 0.625, 0.3148], ["Ge", 0.3778, 0.875, 0.3148], ["Si", 0.6223, 0.125, 0.3148], ["Ge", 0.8778, 0.375, 0.3148], ["Si", 0.6223, 0.625, 0.3148], ["Ge", 0.8778, 0.875, 0.3148], ["Si", 0.0027, 0.0, 0.2698], ["Ge", 0.2472, 0.25, 0.2698], ["Si", 0.0027, 0.5, 0.2698], ["Ge", 0.2472, 0.75, 0.2698], ["Si", 0.5027, 0.0, 0.2698], ["Ge", 0.7472, 0.25, 0.2698], ["Si", 0.5027, 0.5, 0.2698], ["Ge", 0.7472, 0.75, 0.2698], ["Si", 0.1223, 0.375, 0.2249], ["Ge", 0.3778, 0.125, 0.2249], ["Si", 0.1223, 0.875, 0.2249], ["Ge", 0.3778, 0.625, 0.2249], ["Si", 0.6223, 0.375, 0.2249], ["Ge", 0.8778, 0.125, 0.2249], ["Si", 0.6223, 0.875, 0.2249], ["Ge", 0.8778, 0.625, 0.2249], ["Si", 0.0027, 0.25, 0.1799], ["Ge", 0.2472, 0.0, 0.1799], ["Si", 0.0027, 0.75, 0.1799], ["Ge", 0.2472, 0.5, 0.1799], ["Si", 0.5027, 0.25, 0.1799], ["Ge", 0.7472, 0.0, 0.1799], ["Si", 0.5027, 0.75, 0.1799], ["Ge", 0.7472, 0.5, 0.1799], ["Si", 0.1223, 0.125, 0.1349], ["Ge", 0.3778, 0.375, 0.1349], ["Si", 0.1223, 0.625, 0.1349], ["Ge", 0.3778, 0.875, 0.1349], ["Si", 0.6223, 0.125, 0.1349], ["Ge", 0.8778, 0.375, 0.1349], ["Si", 0.6223, 0.625, 0.1349], ["Ge", 0.8778, 0.875, 0.1349], ["Si", 0.008, 0.9958, 0.0895], ["Ge", 0.2472, 0.2507, 0.0905], ["Si", 0.0068, 0.5033, 0.0911], ["Ge", 0.2509, 0.7494, 0.0837], ["Si", 0.5041, 0.0016, 0.0874], ["Ge", 0.7517, 0.2401, 0.0891], ["Si", 0.5109, 0.496, 0.089], ["Ge", 0.7452, 0.7531, 0.0872], ["Si", 0.1262, 0.3808, 0.0462], ["Ge", 0.3768, 0.1317, 0.0439], ["Si", 0.1213, 0.8866, 0.0372], ["Ge", 0.404, 0.6259, 0.0407], ["Si", 0.633, 0.3685, 0.0439], ["Ge", 0.884, 0.1138, 0.0445], ["Si", 0.6362, 0.894, 0.0393], ["Ge", 0.8931, 0.6326, 0.0457], ["Si", 0.999, 0.2552, 0.0055], ["Ge", 0.217, 0.061, 0.9932], ["Si", 0.9804, 0.7737, 0.9938], ["Ge", 0.288, 0.4713, 0.0003], ["Si", 0.4949, 0.2614, 0.9991], ["Ge", 0.7916, 0.9915, 0.9836], ["Si", 0.5169, 0.7706, 0.9949], ["Ge", 0.7984, 0.4667, 0.0039], ["O", 0.7603, 0.5102, 0.95], ["Sc", 0.4715, 0.2619, 0.5031], ["O", 0.5562, 0.1894, 0.9588], ["O", 0.4431, 0.9219, 0.4728], ["Sc", 0.8736, 0.8814, 0.7922], ["O", 0.452, 0.5132, 0.5887], ["Sc", 0.1544, 0.6238, 0.9148], ["Sc", 0.7917, 0.57, 0.6358], ["Sc", 0.5006, 0.5528, 0.6508], ["O", 0.9554, 0.974, 0.4908], ["O", 0.1559, 0.3509, 0.6801], ["O", 0.0508, 0.5296, 0.8739], ["O", 0.6594, 0.4525, 0.6334], ["O", 0.6204, 0.0027, 0.5873], ["Sc", 0.6281, 0.3222, 0.8383], ["O", 0.6151, 0.6632, 0.6849], ["Sc", 0.6606, 0.3267, 0.6757], ["O", 0.4891, 0.9541, 0.8973], ["O", 0.3046, 0.3627, 0.7501], ["Sc", 0.5614, 0.8381, 0.6168], ["O", 0.0974, 0.7206, 0.6998], ["O", 0.7678, 0.4491, 0.7157], ["O", 0.6317, 0.9307, 0.6708], ["O", 0.5493, 0.2203, 0.557], ["Sc", 0.4548, 0.1087, 0.5988], ["Sc", 0.4692, 0.135, 0.9023], ["Sc", 0.8146, 0.6175, 0.8208], ["Sc", 0.6194, 0.852, 0.8703], ["Sc", 0.9402, 0.6324, 0.733], ["O", 0.7889, 0.9891, 0.7465], ["O", 0.9588, 0.9627, 0.8431], ["Sc", 0.0048, 0.4807, 0.5743], ["Sc", 0.9604, 0.1812, 0.5336], ["O", 0.1448, 0.3755, 0.8144], ["Sc", 0.643, 0.0706, 0.792], ["Sc", 0.6877, 0.1184, 0.5392], ["N", 0.6835, 0.4953, 0.8068], ["N", 0.7849, 0.0897, 0.9358], ["N", 0.9684, 0.4907, 0.6404], ["N", 0.0966, 0.664, 0.4759], ["Sc", 0.8163, 0.3561, 0.7678], ["O", 0.4905, 0.4019, 0.6891], ["O", 0.3351, 0.1301, 0.7088], ["Sc", 0.1315, 0.5349, 0.6706], ["O", 0.723, 0.7541, 0.6192], ["O", 0.8357, 0.7642, 0.4959], ["Sc", 0.1042, 0.0338, 0.8195], ["O", 0.726, 0.961, 0.835], ["O", 0.9684, 0.468, 0.4975], ["O", 0.0463, 0.6847, 0.9595], ["Sc", 0.2965, 0.6046, 0.5818], ["Sc", 0.3297, 0.5422, 0.7442], ["Sc", 0.228, 0.0431, 0.5192], ["Sc", 0.1413, 0.8075, 0.7578], ["O", 0.392, 0.8369, 0.9827], ["O", 0.2372, 0.1449, 0.7949], ["Sc", 0.7343, 0.2849, 0.9305], ["O", 0.8471, 0.0881, 0.5774], ["O", 0.1404, 0.9069, 0.6364], ["Sc", 0.3402, 0.2995, 0.6832], ["O", 0.0509, 0.1776, 0.8677], ["Sc", 0.092, 0.5643, 0.8088], ["N", 0.1079, 0.1334, 0.4707], ["Sc", 0.6508, 0.5783, 0.7425], ["O", 0.4564, 0.3981, 0.8297], ["N", 0.2928, 0.234, 0.5121], ["O", 0.5806, 0.766, 0.5494], ["O", 0.4116, 0.7301, 0.6209], ["O", 0.0904, 0.5113, 0.7389], ["O", 0.8761, 0.6996, 0.677], ["Sc", 0.7643, 0.6887, 0.9378], ["O", 0.2118, 0.8584, 0.5028], ["O", 0.2334, 0.7772, 0.8927], ["N", 0.1048, 0.1823, 0.9756], ["N", 0.2841, 0.0569, 0.9358], ["O", 0.3169, 0.5854, 0.6816], ["O", 0.9569, 0.8177, 0.5755], ["Sc", 0.2066, 0.2832, 0.5747], ["N", 0.8589, 0.8397, 0.9693], ["N", 0.8118, 0.5592, 0.5645], ["O", 0.3664, 0.5809, 0.8692], ["O", 0.5046, 0.0086, 0.7581], ["Sc", 0.9286, 0.0755, 0.7147], ["O", 0.8912, 0.3358, 0.9792], ["O", 0.8179, 0.2088, 0.6668], ["Sc", 0.5209, 0.571, 0.8269], ["N", 0.013, 0.2978, 0.5809], ["Sc", 0.1179, 0.3344, 0.748], ["O", 0.4816, 0.5986, 0.7656], ["Sc", 0.3269, 0.013, 0.7636], ["O", 0.7498, 0.7131, 0.8742], ["Sc", 0.9829, 0.3578, 0.8557], ["Sc", 0.4995, 0.0356, 0.693], ["Sc", 0.0116, 0.8129, 0.5127], ["Sc", 0.4159, 0.8406, 0.5271], ["O", 0.1908, 0.4634, 0.5737], ["Sc", 0.3242, 0.7467, 0.8379], ["Sc", 0.8625, 0.0899, 0.8765], ["O", 0.244, 0.6573, 0.7873], ["Sc", 0.7363, 0.06, 0.6372], ["Sc", 0.7753, 0.7404, 0.5586], ["N", 0.7722, 0.7135, 0.7599], ["O", 0.1604, 0.671, 0.6208], ["O", 0.8806, 0.9517, 0.6598], ["O", 0.4917, 0.4406, 0.4922], ["N", 0.6035, 0.1212, 0.474], ["O", 0.5034, 0.7613, 0.8361], ["N", 0.7923, 0.2631, 0.5064], ["Sc", 0.2765, 0.7855, 0.6613], ["O", 0.0553, 0.1225, 0.6622], ["O", 0.2552, 0.5004, 0.9442], ["Sc", 0.013, 0.7691, 0.64], ["O", 0.9594, 0.2435, 0.7451], ["Sc", 0.1776, 0.1908, 0.915], ["O", 0.5951, 0.7366, 0.951], ["O", 0.0339, 0.9708, 0.7592], ["N", 0.3086, 0.2055, 0.6231], ["O", 0.2378, 0.9025, 0.8081], ["O", 0.3238, 0.2698, 0.886], ["O", 0.371, 0.6637, 0.5267], ["Sc", 0.5294, 0.5877, 0.5376], ["Sc", 0.3427, 0.8892, 0.9262], ["N", 0.9963, 0.718, 0.7905], ["O", 0.5757, 0.1644, 0.6565], ["Sc", 0.7436, 0.8084, 0.6968], ["Sc", 0.9989, 0.0146, 0.611], ["O", 0.4013, 0.9657, 0.6442], ["O", 0.1062, 0.0797, 0.5625], ["O", 0.5794, 0.3622, 0.9017], ["O", 0.3725, 0.9946, 0.5557], ["Sc", 0.4067, 0.4284, 0.9029], ["Sc", 0.7919, 0.4611, 0.5098], ["Sc", 0.2359, 0.0603, 0.6583], ["N", 0.6579, 0.5908, 0.4754], ["Sc", 0.9823, 0.2992, 0.6485], ["O", 0.4026, 0.3634, 0.9773], ["O", 0.2776, 0.8885, 0.7179], ["N", 0.8131, 0.2774, 0.8692], ["Sc", 0.3112, 0.3002, 0.8161], ["O", 0.9273, 0.4674, 0.8033], ["O", 0.545, 0.1534, 0.8432], ["O", 0.6868, 0.2387, 0.7771]]}, "structure_after_r2scan": {"lattice_angstrom": [[11.106, 0.0, 0.0], [0.0, 11.106, 0.0], [0.0, 0.0, 30.87]], "sites_fractional": [["Si", 0.0102, 0.0204, 0.4471], ["Ge", 0.2207, 0.2311, 0.4555], ["Si", 0.0205, 0.5291, 0.4564], ["Ge", 0.2094, 0.7462, 0.4528], ["Si", 0.5165, 0.0077, 0.4449], ["Ge", 0.724, 0.2167, 0.453], ["Si", 0.5355, 0.5067, 0.4492], ["Ge", 0.7364, 0.7142, 0.4506], ["Si", 0.1239, 0.3854, 0.4112], ["Ge", 0.3733, 0.1273, 0.4055], ["Si", 0.1143, 0.8786, 0.4023], ["Ge", 0.3803, 0.6297, 0.413], ["Si", 0.6241, 0.3662, 0.4034], ["Ge", 0.8709, 0.1243, 0.4037], ["Si", 0.6294, 0.8689, 0.4054], ["Ge", 0.8812, 0.6152, 0.4044], ["Si", 0.0031, 0.2562, 0.3625], ["Ge", 0.2467, 0.0004, 0.3594], ["Si", 0.9988, 0.7474, 0.3591], ["Ge", 0.2515, 0.5032, 0.3633], ["Si", 0.4986, 0.2471, 0.3592], ["Ge", 0.7476, 0.9958, 0.3589], ["Si", 0.5005, 0.7491, 0.3617], ["Ge", 0.7477, 0.4964, 0.3592], ["Si", 0.1223, 0.125, 0.3148], ["Ge", 0.3778, 0.375, 0.3148], ["Si", 0.1223, 0.625, 0.3148], ["Ge", 0.3778, 0.875, 0.3148], ["Si", 0.6223, 0.125, 0.3148], ["Ge", 0.8778, 0.375, 0.3148], ["Si", 0.6223, 0.625, 0.3148], ["Ge", 0.8778, 0.875, 0.3148], ["Si", 0.0027, 0.0, 0.2698], ["Ge", 0.2472, 0.25, 0.2698], ["Si", 0.0027, 0.5, 0.2698], ["Ge", 0.2472, 0.75, 0.2698], ["Si", 0.5027, 0.0, 0.2698], ["Ge", 0.7472, 0.25, 0.2698], ["Si", 0.5027, 0.5, 0.2698], ["Ge", 0.7472, 0.75, 0.2698], ["Si", 0.1223, 0.375, 0.2249], ["Ge", 0.3778, 0.125, 0.2249], ["Si", 0.1223, 0.875, 0.2249], ["Ge", 0.3778, 0.625, 0.2249], ["Si", 0.6223, 0.375, 0.2249], ["Ge", 0.8778, 0.125, 0.2249], ["Si", 0.6223, 0.875, 0.2249], ["Ge", 0.8778, 0.625, 0.2249], ["Si", 0.0027, 0.25, 0.1799], ["Ge", 0.2472, 0.0, 0.1799], ["Si", 0.0027, 0.75, 0.1799], ["Ge", 0.2472, 0.5, 0.1799], ["Si", 0.5027, 0.25, 0.1799], ["Ge", 0.7472, 0.0, 0.1799], ["Si", 0.5027, 0.75, 0.1799], ["Ge", 0.7472, 0.5, 0.1799], ["Si", 0.1223, 0.125, 0.1349], ["Ge", 0.3778, 0.375, 0.1349], ["Si", 0.1223, 0.625, 0.1349], ["Ge", 0.3778, 0.875, 0.1349], ["Si", 0.6223, 0.125, 0.1349], ["Ge", 0.8778, 0.375, 0.1349], ["Si", 0.6223, 0.625, 0.1349], ["Ge", 0.8778, 0.875, 0.1349], ["Si", 0.0046, 0.9974, 0.0898], ["Ge", 0.2421, 0.2538, 0.092], ["Si", 0.0029, 0.5057, 0.0919], ["Ge", 0.2501, 0.7508, 0.0838], ["Si", 0.5009, 0.0016, 0.0881], ["Ge", 0.7478, 0.2424, 0.0901], ["Si", 0.5073, 0.4985, 0.0892], ["Ge", 0.7434, 0.7533, 0.0877], ["Si", 0.1161, 0.3794, 0.0476], ["Ge", 0.368, 0.131, 0.0465], ["Si", 0.1165, 0.8854, 0.0376], ["Ge", 0.399, 0.6252, 0.0395], ["Si", 0.6261, 0.3679, 0.0447], ["Ge", 0.875, 0.1132, 0.0457], ["Si", 0.6307, 0.8921, 0.0399], ["Ge", 0.8876, 0.6308, 0.0455], ["Si", 0.9847, 0.2572, 0.0073], ["Ge", 0.2042, 0.0657, 0.9967], ["Si", 0.9744, 0.7717, 0.9946], ["Ge", 0.2766, 0.4684, 0.0034], ["Si", 0.4832, 0.2599, 0.0025], ["Ge", 0.7795, 0.9881, 0.9867], ["Si", 0.5102, 0.7747, 0.9942], ["Ge", 0.7863, 0.468, 0.0034], ["O", 0.7448, 0.5219, 0.9514], ["Sc", 0.4644, 0.2514, 0.5027], ["O", 0.5408, 0.1781, 0.964], ["O", 0.4389, 0.9165, 0.4746], ["Sc", 0.8605, 0.8494, 0.7868], ["O", 0.4521, 0.4954, 0.5904], ["Sc", 0.1435, 0.6176, 0.9138], ["Sc", 0.7764, 0.5496, 0.6366], ["Sc", 0.4941, 0.5164, 0.6539], ["O", 0.9512, 0.9642, 0.4917], ["O", 0.1248, 0.3185, 0.6843], ["O", 0.0292, 0.5192, 0.8756], ["O", 0.6563, 0.4194, 0.637], ["O", 0.6075, 0.9848, 0.5882], ["Sc", 0.5935, 0.3264, 0.8411], ["O", 0.6147, 0.623, 0.686], ["Sc", 0.6536, 0.2963, 0.6804], ["O", 0.4608, 0.9614, 0.8988], ["O", 0.2893, 0.3481, 0.7542], ["Sc", 0.5448, 0.8142, 0.618], ["O", 0.1145, 0.6931, 0.6991], ["O", 0.7598, 0.4189, 0.7252], ["O", 0.6098, 0.9025, 0.6722], ["O", 0.5365, 0.2043, 0.5576], ["Sc", 0.4444, 0.0945, 0.5994], ["Sc", 0.4353, 0.1416, 0.9076], ["Sc", 0.7837, 0.6023, 0.8254], ["Sc", 0.5904, 0.847, 0.8775], ["Sc", 0.9067, 0.5856, 0.7378], ["O", 0.7803, 0.9369, 0.7379], ["O", 0.9169, 0.9555, 0.8359], ["Sc", 0.9944, 0.4659, 0.5744], ["Sc", 0.9472, 0.1675, 0.5338], ["O", 0.1205, 0.3584, 0.818], ["Sc", 0.5785, 0.0721, 0.803], ["Sc", 0.6762, 0.1059, 0.5401], ["N", 0.6401, 0.495, 0.8161], ["N", 0.7675, 0.0828, 0.9376], ["N", 0.9515, 0.4689, 0.6407], ["N", 0.0868, 0.6557, 0.4761], ["Sc", 0.8057, 0.3128, 0.7746], ["O", 0.492, 0.3688, 0.695], ["O", 0.3116, 0.1172, 0.7074], ["Sc", 0.1125, 0.5071, 0.6718], ["O", 0.7113, 0.7345, 0.6224], ["O", 0.8241, 0.7555, 0.4982], ["Sc", 0.0645, 0.0298, 0.8139], ["O", 0.6754, 0.9799, 0.8454], ["O", 0.957, 0.4623, 0.4984], ["O", 0.0341, 0.6844, 0.9583], ["Sc", 0.2895, 0.5818, 0.5882], ["Sc", 0.2949, 0.5253, 0.7437], ["Sc", 0.2181, 0.0318, 0.5192], ["Sc", 0.1241, 0.7858, 0.7568], ["O", 0.3832, 0.8386, 0.984], ["O", 0.1956, 0.1436, 0.789], ["Sc", 0.7085, 0.2635, 0.933], ["O", 0.8348, 0.0732, 0.5776], ["O", 0.1244, 0.8889, 0.6376], ["Sc", 0.3228, 0.2958, 0.6845], ["O", 0.0198, 0.1612, 0.8681], ["Sc", 0.0747, 0.5444, 0.8104], ["N", 0.1026, 0.123, 0.4707], ["Sc", 0.6272, 0.5448, 0.7459], ["O", 0.4175, 0.4053, 0.8367], ["N", 0.2866, 0.222, 0.5125], ["O", 0.566, 0.7521, 0.5525], ["O", 0.4017, 0.7008, 0.6318], ["O", 0.0767, 0.4859, 0.7419], ["O", 0.8733, 0.6761, 0.6825], ["Sc", 0.7615, 0.6968, 0.9379], ["O", 0.2068, 0.848, 0.5024], ["O", 0.2054, 0.7866, 0.8957], ["N", 0.0885, 0.1809, 0.9779], ["N", 0.2702, 0.0614, 0.9397], ["O", 0.3017, 0.499, 0.6773], ["O", 0.9462, 0.8017, 0.5767], ["Sc", 0.1952, 0.2677, 0.5735], ["N", 0.8525, 0.841, 0.9717], ["N", 0.7963, 0.5456, 0.5659], ["O", 0.3162, 0.5833, 0.8736], ["O", 0.4742, 0.9968, 0.7595], ["Sc", 0.9114, 0.044, 0.7115], ["O", 0.8759, 0.3348, 0.9799], ["O", 0.8061, 0.1787, 0.6718], ["Sc", 0.4748, 0.5747, 0.8256], ["N", 0.0007, 0.2843, 0.5799], ["Sc", 0.1053, 0.2986, 0.7527], ["O", 0.4525, 0.5807, 0.762], ["Sc", 0.2956, 0.0066, 0.7622], ["O", 0.7376, 0.721, 0.8747], ["Sc", 0.9607, 0.3475, 0.8585], ["Sc", 0.4777, 0.0115, 0.694], ["Sc", 0.9996, 0.7996, 0.5126], ["Sc", 0.3997, 0.8289, 0.5265], ["O", 0.1794, 0.4463, 0.5758], ["Sc", 0.2892, 0.7541, 0.8407], ["Sc", 0.8278, 0.0782, 0.8749], ["O", 0.2245, 0.646, 0.7906], ["Sc", 0.7191, 0.0328, 0.6385], ["Sc", 0.7628, 0.7269, 0.5607], ["N", 0.7485, 0.6804, 0.763], ["O", 0.147, 0.6512, 0.6214], ["O", 0.8668, 0.9261, 0.6563], ["O", 0.4856, 0.4314, 0.4926], ["N", 0.5976, 0.1128, 0.4748], ["O", 0.4703, 0.7584, 0.8418], ["N", 0.7825, 0.2536, 0.5084], ["Sc", 0.2592, 0.7834, 0.6619], ["O", 0.0353, 0.0997, 0.6595], ["O", 0.2363, 0.4968, 0.9483], ["Sc", 0.0026, 0.747, 0.642], ["O", 0.9433, 0.2022, 0.7558], ["Sc", 0.1459, 0.1762, 0.9159], ["O", 0.5872, 0.7542, 0.9482], ["O", 0.0163, 0.9435, 0.7553], ["N", 0.2984, 0.1987, 0.6232], ["O", 0.2055, 0.9005, 0.8086], ["O", 0.2852, 0.2696, 0.8902], ["O", 0.3553, 0.6514, 0.5331], ["Sc", 0.5157, 0.5757, 0.5388], ["Sc", 0.32, 0.8912, 0.9292], ["N", 0.9773, 0.6952, 0.7881], ["O", 0.5642, 0.1369, 0.6585], ["Sc", 0.729, 0.781, 0.6978], ["Sc", 0.9828, 0.9864, 0.6075], ["O", 0.3786, 0.9489, 0.6441], ["O", 0.0977, 0.0681, 0.5637], ["O", 0.5405, 0.3284, 0.9041], ["O", 0.3591, 0.9795, 0.5574], ["Sc", 0.3718, 0.4246, 0.9049], ["Sc", 0.7802, 0.4511, 0.5099], ["Sc", 0.2171, 0.0558, 0.6551], ["N", 0.6491, 0.5848, 0.4759], ["Sc", 0.9666, 0.2745, 0.6471], ["O", 0.3894, 0.3595, 0.98], ["O", 0.2662, 0.8724, 0.72], ["N", 0.7818, 0.2681, 0.8693], ["Sc", 0.2973, 0.2792, 0.82], ["O", 0.8974, 0.4507, 0.8056], ["O", 0.4593, 0.1655, 0.8385], ["O", 0.6539, 0.2244, 0.784]]}, "definitions": "The barrier for holes is the channel's valence edge less the insulator's, and that for electrons is the insulator's conduction edge less the channel's. By our own rule, the glass's valence edge passes over one filled level for every 20 anions, which in oxides usually puts it 0.2 to 0.7 eV under the highest, and with nitrogen can put it further. Its conduction edge passes over up to as many empty levels that are spread over fewer than ten atoms.", "run_times": ["r²SCAN and HSE06 on the channel's crystal in our DFT code (8 atoms): 40 s on 16 vCPUs (AMD EPYC).", "melt, quench and vibrations of the glass with PET-MAD, 6 runs (111 atoms): 2,150 to 3,052 s each on 4 vCPUs (AMD EPYC).", "r²SCAN relaxation of the glass in our DFT code, 6 runs (111 atoms): 110 to 564 s each on 16 vCPUs (AMD EPYC).", "levels of the glass in our DFT code, once with HSE06 and twice with dielectric-dependent PBE0, 6 runs (111 atoms): 247 to 531 s each on 16 vCPUs (AMD EPYC).", "melt and quench of the insulator on the channel with PET-MAD, 10 runs (230 atoms): 503 to 1,784 s each on 16 vCPUs (AMD EPYC, Intel Xeon).", "r²SCAN relaxation of the stack in our DFT code, 10 runs (230 atoms): 162 to 500 s each on 16 vCPUs (AMD EPYC, Intel Xeon)."]}